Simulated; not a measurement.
{"formula": "ZnMnCr2O6", "space_group": "R3", "property": "band gap and magnetic moments under pressure", "method": {"name": "r²SCAN+U (U = 1.7 eV on Mn and 1 eV on Cr), from cells of slightly less and more volume with the shape and atoms relaxed, at 0 K", "program": "dft", "known_error": "In our tests of r²SCAN on nine mostly stiff crystals without moments, the gap's dE/d ln V was on average 1.0 eV from the measured one and its dE/dP 7 meV per GPa, though a soft crystal's error per GPa can be many times that, and those tests say nothing of a magnet's slopes."}, "notes": ["The remaining notes are on the crystal's structure and ground state.", "In our tests on oxides, the gap in r²SCAN with a U missed measured ones by 0.5 eV on average, and was about as often too wide as too narrow.", "r²SCAN+U can choose the wrong magnetic order, or give one to a crystal that really has none."], "structure": {"cell": {"a": 4.999, "c": 13.525}, "sites": [["Zn", "3a", 0, 0, 0], ["Mn", "3a", 0, 0, 0.4803], ["Cr", "3a", 0, 0, 0.2822], ["Cr", "3a", 0, 0, 0.7903], ["O", "9b", 0.0161, 0.2998, 0.3861], ["O", "9b", 0.0205, 0.674, 0.5468]], "relaxed_in": "r²SCAN+U (U = 1.7 eV on Mn and 1 eV on Cr)", "starting_structure": "a calculated one from the Alexandria database"}, "values": {"gap_slope_with_pressure_meV_per_GPa": 8.5, "gap_slope_with_log_volume_eV": -1.86, "least_direct_gap_slope_with_log_volume_eV": -1.98, "log_moment_slope_with_log_volume": 0.31, "hydrostatic_bulk_modulus_GPa": 219}, "ground_state": {"method": "r²SCAN+U", "program": "dft", "energy_above_hull_meV_per_atom": 48, "band_gap_eV": 1.55, "magnetic_order": "ferromagnetic"}, "notes_on_the_results": {"notes": ["With 2% less and more volume (steps of 0.02 in ln V), and the shape and atoms relaxed, in the same magnetic order, the pressure changes by +4.58 and −4.17 GPa, which is a bulk modulus of 219 GPa. Each 1% of volume changes a by 0.30% and c by 0.40%.", "The r²SCAN+U gap changes by +38 meV when squeezed and by −37 meV when stretched, so dE/d ln V is −1.86 eV and dE/dP is 8.5 meV per GPa.", "The least direct gap changes by +40 meV when squeezed and by −40 meV when stretched, so its dE/d ln V is −1.98 eV and its dE/dP is 9.1 meV per GPa.", "The integral of the spin density's size, which is 0.96 μB per atom, changes by −0.60% when squeezed and by +0.64% when stretched, so d ln m/d ln V is 0.31. The net moment doesn't change."]}, "run_times": {"this_property": ["r²SCAN+U relaxation in a fixed cell, 5 runs (10 atoms, 432 k-points, spin-polarised): from 13 s (1 step) to 28 s (3 steps) on 16 vCPUs, summing to 1.7 min.", "r²SCAN+U single point with band energies, 3 runs (10 atoms, 432 k-points, bands at 43 k-points, spin-polarised): 13 to 24 s each on 16 vCPUs, summing to 59 s.", "Together these used 43 vCPU-minutes."]}}